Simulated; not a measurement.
{"formula": "RbGeSbTe3", "space_group": "P2_1/m", "property": "Bader charges", "method": {"name": "r²SCAN+rVV10, with Bader's analysis of the density", "program": "our DFT code", "known_error": "In our tests on over 100 crystals, our DFT code's and VASP's mean charges of an element differed by 0.01 e in the median, and by about 0.3 e at most, in perchlorates, where our DFT code's match a calculation with all the electrons."}, "notes": ["A Bader charge is not an oxidation state: in a salt it's usually smaller, and in an alloy it also counts how the atoms share the space.", "Our own script averages the atoms' charges, and gives any maximum of the density on a bond between two like atoms of a non-metal or metalloid to those atoms.", "The values leave out spin–orbit coupling.", "The remaining notes are on the crystal's structure and ground state.", "Without spin–orbit coupling, a narrow gap in r²SCAN+rVV10 of a compound of Sb, Te, Hg or Tl can be too wide as well as too narrow."], "values": {"mean_charges_e": {"Rb": 0.78, "Ge": 0.3, "Sb": 0.72, "Te": -0.6}, "mean_basin_volumes_Å3": {"Rb": 29.2, "Ge": 21.9, "Sb": 24.1, "Te": 44.5}}, "structure": {"cell": {"a": 9.251, "b": 4.246, "c": 11.818, "beta": 111.51}, "sites": [["Rb", "2e", 0.2361, 0.25, 0.2879], ["Ge", "2e", 0.1164, 0.25, 0.549], ["Sb", "2e", 0.6323, 0.25, 0.1569], ["Te", "2e", 0.1112, 0.25, 0.7743], ["Te", "2e", 0.6203, 0.25, 0.9021], ["Te", "2e", 0.6699, 0.25, 0.4297]], "relaxed_in": "r²SCAN+rVV10", "starting_structure": "a calculated one from the Alexandria database"}, "ground_state": {"method": "r²SCAN+rVV10", "program": "our DFT code", "energy_above_hull_meV_per_atom": 17, "magnetic_order": "none"}, "notes_on_the_results": {"notes": ["The basins leave out 3% of the cell, where the density is under 0.001 electrons per bohr³."]}, "run_times": {"this_property": ["Our DFT code, r²SCAN+rVV10 single point with Bader charges (12 atoms, 96 k-points): 19 s on 16 vCPUs (Intel Xeon)."]}}